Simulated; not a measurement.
{"formula": "AcAlSeO6", "space_group": "P312", "property": "orbital make-up of the electronic states", "method": {"name": "r²SCAN, with Löwdin's projections of the states", "program": "our DFT code", "known_error": "In our tests on 61 crystals, our DFT code and VASP agreed within 0.05 eV on a centre and 1 point on a share nine times in ten, but another choice of orbitals often changes a share by 10 to 60% of itself, and typically moves a centre by 0.1 eV, or by 0.3 for an early metal's d and 0.7 for a metal's p."}, "notes": ["Our DFT code projects the states on free atoms' orbitals, made orthogonal by Löwdin's method, and our own script averages over energy, so counts and shares are approximate.", "A shell's centre is the mean energy of the middle 80% of its filled states, over all its element's atoms, and its marks are the means around their 10% and 90% points. Its count includes its share of the bonds, so a formally empty shell has one too.", "What a shell has below the lowest energy that is counted, as in the 2s bands of N, O and F, is left out, so its count can be short.", "Energies are from the valence-band top, and states are counted down to −12 eV. A shell may have gaps between its marks, so its centre is a mean and needn't be a level. Weight in a distant band can pull a mark far out, and the centre too.", "The shares of the highest filled and the lowest empty state are means over any states that are degenerate with them. Those within 0.3 eV can differ, since a flatter band nearby can outweigh that state.", "The d shell of Ac is wide enough to take in part of the neighbours' states, so its weight in the filled states can be too high.", "The f shell of Ac is empty in the free atom, so its count is mixed in from other states, and its weight in the filled states depends much on the projection.", "r²SCAN puts the empty f levels of Ac too low, so their share of the lowest empty states can be too high.", "These states are calculated without spin–orbit coupling, which would split Se 4p.", "The remaining notes are on the crystal's structure and ground state.", "The gap in r²SCAN is typically 20 to 30% too narrow, by our tests."], "caution": "Some of these results are doubtful; see the notes after them.", "values": {"filled_shells": {"Al 3p": {"electrons_per_atom": 0.6, "centre_eV": -3.6, "lower_mark_eV": -6.6, "upper_mark_eV": -1.5}, "Ac 6d": {"electrons_per_atom": 1.0, "centre_eV": -2.68, "lower_mark_eV": -6.0, "upper_mark_eV": -0.8}, "Ac 5f": {"electrons_per_atom": 0.4, "centre_eV": -2.02, "lower_mark_eV": -5.7, "upper_mark_eV": -0.4}, "Se 4p": {"electrons_per_atom": 1.5, "centre_eV": -5.88, "lower_mark_eV": -6.3, "upper_mark_eV": -4.7}, "O 2p": {"electrons_per_atom": 4.9, "centre_eV": -2.16, "lower_mark_eV": -5.7, "upper_mark_eV": -0.4}}, "shares_within_0.3_eV_of_the_valence_band_top_percent": {"O 2p": 95, "Ac 5f": 1, "Ac 6d": 1, "the rest": 3}, "shares_within_0.3_eV_of_the_conduction_band_bottom_percent": {"O 2p": 43, "Ac 5f": 5, "Ac 6d": 2, "the rest": 50}, "shares_of_the_highest_filled_state_percent": {"O 2p": 95, "Ac 5f": 1, "the rest": 3}, "shares_of_the_lowest_empty_state_percent": {"O 2p": 40, "Ac 5f": 5, "Ac 6d": 1, "the rest": 54}}, "structure": {"cell": {"a": 4.936, "c": 5.391}, "sites": [["Al", "1a", 0, 0, 0], ["Ac", "1d", "1/3", "2/3", 0.5], ["Se", "1e", "2/3", "1/3", 0], ["O", "6l", 0.3474, 0.0587, 0.1923]], "relaxed_in": "r²SCAN", "starting_structure": "a calculated one from the Alexandria database"}, "ground_state": {"method": "r²SCAN", "program": "our DFT code", "energy_above_hull_meV_per_atom": 48, "magnetic_order": "none"}, "notes_on_the_results": {"notes": ["The rest of the states lies in shells that aren't named, such as most elements' outer s, or in no orbital, as between the atoms. At the conduction-band bottom it is so large that the named shells are a poor description. Most metals' empty p shells aren't projected on, so their neighbours' counts and shares take in part of that weight."]}, "run_times": {"this_property": ["Our DFT code, r²SCAN single point with density of states (9 atoms, 180 k-points, 1,859-point k-mesh for the density of states): 8 s on 16 vCPUs (AMD EPYC)."]}}